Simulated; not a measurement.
{"series": "Loss of F from HfFZ3 as a radical, in the gas", "what_changes": "the ligand Z, which stays", "about": "These values are gathered from the members' own records, and the series may have further members that aren't given here. A pair of members is compared in the methods that have both. The methods disagree on it if two put it in opposite orders, each by more than any stated margin, and it's otherwise too close to tell if one is within that margin. Signs are counted likewise. A percentage is null where the mean size is within the margin. Agreement between methods doesn't show that they're right.", "quantities": [{"quantity": "the reaction's enthalpy at 298 K, in kJ/mol", "methods_and_checks": ["Single points, in Gaussian bases, on PBE0-D3(BJ) structures, with shared vibrational and spin–orbit terms. CCSD(T) is in a triple-zeta basis, with MP2's correction to quadruple zeta. A member may never have been made. The check that follows covers only the members that are marked as within it. On 30 measured transition metals' bond enthalpies (nearly all to F, Cl or methyl, and none of them to Zr or Hf), ωB97M-V is off by a mean of 18 kJ/mol (4.8%), and passes the marks that were set beforehand."], "members": [{"member": "HfF4 (Z = F)", "ωB97M-V": 665.3, "PBE0-D3(BJ)": 648.9, "r²SCAN-D4": 662.4, "ωB97M(2)": 660.6, "CCSD(T)": 674.3}, {"member": "HfFCl3 (Z = Cl)", "ωB97M-V": 657.9, "PBE0-D3(BJ)": 644.6, "r²SCAN-D4": 659.2, "ωB97M(2)": 655.5, "CCSD(T)": 665.6}, {"member": "HfF(NMe2)3 (Z = NMe2, dimethylamido)", "ωB97M-V": 685.0, "PBE0-D3(BJ)": 663.0, "r²SCAN-D4": 675.0, "ωB97M(2)": 678.9, "CCSD(T)": 684.7}, {"member": "HfF(OH)3 (Z = OH, hydroxo)", "ωB97M-V": 664.9, "PBE0-D3(BJ)": 646.9, "r²SCAN-D4": 659.0, "ωB97M(2)": 658.1, "CCSD(T)": 669.3}, {"member": "HfF(OMe)3 (Z = OMe, methoxo)", "ωB97M-V": 664.7, "PBE0-D3(BJ)": 646.1, "r²SCAN-D4": 656.7, "ωB97M(2)": 657.7, "CCSD(T)": 668.4}], "agreement": {"margin": 4.0, "all methods": {"on_each_member's_sign": {"agree": 5, "disagree": 0}, "on_each_pair's_order": {"agree": 4, "disagree": 0, "too_close_to_tell": 6}}, "PBE0-D3(BJ) against ωB97M-V": {"on_each_member's_sign": {"agree": 5, "disagree": 0}, "on_each_pair's_order": {"agree": 5, "disagree": 0, "too_close_to_tell": 5}, "mean_difference": -17.7, "mean_absolute_difference_as_percent_of_the_mean_size": 2.6, "mean_absolute_difference_in_changes_between_members_as_percent_of_their_mean_size": 35.8}, "r²SCAN-D4 against ωB97M-V": {"on_each_member's_sign": {"agree": 5, "disagree": 0}, "on_each_pair's_order": {"agree": 4, "disagree": 0, "too_close_to_tell": 6}, "mean_difference": -5.1, "mean_absolute_difference_as_percent_of_the_mean_size": 0.8, "mean_absolute_difference_in_changes_between_members_as_percent_of_their_mean_size": 50.5}, "ωB97M(2) against ωB97M-V": {"on_each_member's_sign": {"agree": 5, "disagree": 0}, "on_each_pair's_order": {"agree": 5, "disagree": 0, "too_close_to_tell": 5}, "mean_difference": -5.4, "mean_absolute_difference_as_percent_of_the_mean_size": 0.8, "mean_absolute_difference_in_changes_between_members_as_percent_of_their_mean_size": 20.6}, "CCSD(T) against ωB97M-V": {"on_each_member's_sign": {"agree": 5, "disagree": 0}, "on_each_pair's_order": {"agree": 5, "disagree": 0, "too_close_to_tell": 5}, "mean_difference": 4.9, "mean_absolute_difference_as_percent_of_the_mean_size": 0.8, "mean_absolute_difference_in_changes_between_members_as_percent_of_their_mean_size": 41.2}}}, {"quantity": "the length of the bond that breaks, in Å", "methods_and_checks": ["Relaxed in PBE0-D3(BJ), in the DFT code. On 33 measured gas-phase bond lengths, PBE0-D3(BJ) is off by a mean of 0.009 Å (0.5%), and passes the marks that were set beforehand."], "members": [{"member": "HfF4 (Z = F)", "PBE0-D3(BJ)": 1.887}, {"member": "HfFCl3 (Z = Cl)", "PBE0-D3(BJ)": 1.871}, {"member": "HfF(NMe2)3 (Z = NMe2, dimethylamido)", "PBE0-D3(BJ)": 1.934}, {"member": "HfF(OH)3 (Z = OH, hydroxo)", "PBE0-D3(BJ)": 1.912}, {"member": "HfF(OMe)3 (Z = OMe, methoxo)", "PBE0-D3(BJ)": 1.92}]}]}